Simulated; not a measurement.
{"formula": "AgAlO2", "space_group": "P6_3/mmc", "property": "point defect", "of": {"defect": "interstitial H"}, "method": {"name": "DD-RSH-CAM supercell at one k-point, with the atoms held where r²SCAN left them after a search in PBEsol, and corrected for its size", "program": "VASP 6.6.1, with our DFT code for the band gap and the permittivities, and pydefect 0.10.1 for the correction", "known_error": "Hydrogen's levels were 0.13 eV from measured ones on average in eight semiconductors."}, "notes": ["Charges from +1 to −1 were calculated, in a supercell of 96 atoms whose images lie 10.0 Å apart. There, at one mean-value k-point, away from Γ, VASP relaxed eleven defect structures with PBEsol, and then, with r²SCAN, the best at each charge that the defect held. A relaxation stops, often at its first step in the second functional, once it is predicted to gain under 4 meV more in the first or 8 meV in the second, and that gain is counted. One that runs out of steps may have up to 50 meV left. The size correction (after Kumagai and Oba) uses a static permittivity of 8.1 to 11.0 by axis.", "Only its likeliest places were calculated, so a lower one may have been missed. Only the nearest neighbours are listed, so longer bonds may be left out.", "In our tests on nine oxides of Zn, Cd or main-group metals, DD-RSH-CAM's gap was always wider than the measured one, by 0.7 eV on average. So this gap may be too wide, and levels may lie nearer one edge or both than is given.", "The remaining notes are on the crystal's structure and ground state.", "r²SCAN puts Cu's and Ag's filled d levels too high, so such a compound's gap is typically 0.8 to 1.5 eV too narrow, and can close."], "caution": "Some of these results are doubtful; see the notes after them.", "structure": {"cell": {"a": 2.88, "c": 12.26}, "sites": [["Ag", "2c", "1/3", "2/3", 0.25], ["Al", "2a", 0, 0, 0], ["O", "4f", "1/3", "2/3", 0.0779]], "relaxed_in": "r²SCAN", "starting_structure": "a measured one from the Crystallography Open Database"}, "values": {"host_band_gap_eV": 3.53, "stable_charges": null, "transition_levels": [{"charges": "+1/-1", "above_valence_band_eV": null, "below_conduction_band_eV": null}]}, "ground_state": {"method": "r²SCAN", "program": "our DFT code", "energy_above_hull_meV_per_atom": 0, "magnetic_order": "none"}, "notes_on_the_results": {"notes": ["VASP then ran DD-RSH-CAM on two of the defect's structures and on the perfect cell, with the atoms held. Those are the states that were stable in r²SCAN or might become so, and the hybrid hasn't tested any other charge. The valence-band top is the perfect cell's highest level, moved by r²SCAN's step from its k-point to the true top, and the gap of 3.5 eV is DD-RSH-CAM's by our DFT code. DD-RSH-CAM's share of exact exchange falls from 100% at short range to 19% at long range, which is the inverse of the crystal's electronic permittivity, and is half way between at 0.3 Å.", "As the Fermi level rises through the gap, the defect's charge seems to go from +1 to −1. (+1/−1) isn't settled: at a charge of 0, the search for a trapped electron found only one that has at most a quarter of its orbital on any one atom, and whose depth this method can't give. Such a carrier can still be a small polaron that one atom shares with its neighbours. By r²SCAN or r²SCAN+rVV10, with the self-interaction taken out, most that we examined had over two thirds of their orbital on seven atoms. Whatever that state's energy, the charges +1 and −1 cross 3.10 eV above the valence-band top and 0.43 eV below the conduction-band bottom, so the donor level is at least that deep. The charge of −1 may not be stable at all, since the state at a charge of 0 may lie lower.", "Counting from the valence-band top, the study from r²SCAN's energies, in HSE06's gap of 2.8 eV, has (+1/−1) unsettled at 2.36 eV. Not all of that study's levels are settled.", "At a charge of +1, it has 1 O at 0.99 Å. At a charge of −1, it has 3 Ag at 1.78 Å."]}, "run_times": {"this_property": ["Our DFT code, r²SCAN DFPT permittivity and Born charges with their ground state (8 atoms, 300 k-points, further k-points of its own for the field's response): 9 s on 16 vCPUs (AMD EPYC).", "Our DFT code, RPA@r²SCAN dielectric matrix at one q-point with its ground state (8 atoms, 9 k-points, 790 empty bands, 150 eV screening cutoff): 6 s on 4 vCPUs (AMD EPYC).", "Our DFT code, DD-RSH-CAM single point (8 atoms, 128 k-points): 12 s on 16 vCPUs (AMD EPYC).", "Our DFT code, DD-RSH-CAM's screened stand-in single point with band energies (8 atoms, 128 k-points, bands at 2 k-points): 24 s on 16 vCPUs (AMD EPYC).", "Our DFT code, r²SCAN single point (8 atoms, 128 k-points): 5 s on 4 vCPUs (AMD EPYC).", "Our DFT code, HSE06 single point with band energies (8 atoms, 128 k-points, bands at 2 k-points): 14 s on 16 vCPUs (AMD EPYC).", "Our DFT code, r²SCAN single point with band energies (8 atoms, 300 k-points, bands at 4 k-points): 5 s on 4 vCPUs (AMD EPYC).", "Our DFT code, r²SCAN DFPT Γ-point phonons, permittivity and Born charges with their ground state (8 atoms, 300 k-points, further k-points of its own for the field's response): 13 s on 16 vCPUs (AMD EPYC).", "pydefect, finite-size charge corrections, 19 runs: 2 to 4 s each on 4 vCPUs, summing to 47 s.", "Its runs, timed or not, include those on the perfect crystal, and the semilocal search for the defect's structures."]}}